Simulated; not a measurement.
{"formula": "K2WSe4", "space_group": "Pnma", "property": "Bader charges", "method": {"name": "r²SCAN+rVV10, with Bader's analysis of the density", "program": "our DFT code", "known_error": "In our tests on over 100 crystals, our DFT code's and VASP's mean charges of an element differed by 0.01 e in the median, and by about 0.3 e at most, in perchlorates, where our DFT code's match a calculation with all the electrons."}, "notes": ["Sites are numbered by element in the order of the structure's list, and are given only where an element's atoms differ by 0.05 e or more.", "A Bader charge is not an oxidation state: in a salt it's usually smaller, and in an alloy it also counts how the atoms share the space.", "Our own script averages the atoms' charges, and gives any maximum of the density on a bond between two like atoms of a non-metal or metalloid to those atoms.", "The values leave out spin–orbit coupling.", "The remaining notes are on the crystal's structure and ground state.", "The gap in r²SCAN+rVV10 is typically 20 to 30% too narrow, by our tests."], "values": {"mean_charges_e": {"K": 0.84, "W": 1.46, "Se": -0.78}, "charges_of_unlike_sites_e": {"Se1": -0.8, "Se2": -0.85, "Se3": -0.74}, "mean_basin_volumes_Å3": {"K": 22.0, "W": 17.3, "Se": 38.6}}, "structure": {"cell": {"a": 9.687, "b": 7.112, "c": 12.518}, "sites": [["K", "4c", 0.0516, 0.25, 0.1553], ["K", "4c", 0.3402, 0.25, 0.8828], ["W", "4c", 0.2506, 0.25, 0.5655], ["Se", "4c", 0.2213, 0.25, 0.3818], ["Se", "4c", 0.4839, 0.25, 0.6128], ["Se", "8d", 0.142, 0.5102, 0.6361]], "relaxed_in": "r²SCAN+rVV10", "starting_structure": "a measured one from the Crystallography Open Database"}, "ground_state": {"method": "r²SCAN+rVV10", "program": "our DFT code", "energy_above_hull_meV_per_atom": 0, "magnetic_order": "none"}, "run_times": {"this_property": ["Our DFT code, r²SCAN+rVV10 single point with Bader charges (28 atoms, 54 k-points): 37 s on 16 vCPUs (AMD EPYC)."]}}